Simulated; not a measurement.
{"formula": "Nb2.25Hf0.75Si2", "space_group": "P4/mbm", "property": "random alloy", "of": {"alloy": "(Nb1-xHfx)3Si2", "x": 0.25}, "method": {"name": "r²SCAN on a special quasirandom cell of 60 atoms, at 0 K and without the entropy of mixing", "program": "The DFT code, and icet 4.0 for the arrangement", "known_error": "We have no test on such alloys, and in our tests on eight alloys of two metals, the mixing energy missed the measured or fitted one by 17 meV per atom on average, and by 48 in Cu–Au."}, "notes": ["Neither end member was found to have moments, and the cell was calculated without spin.", "Hf is spread evenly over 2 kinds of site, though real atoms may prefer one.", "The formation energy is relative to bcc Nb, hcp Hf and diamond Si."], "values": {"mixing_energy_meV_per_atom": -22.7, "interaction_parameter_eV_per_shared_site": -0.201, "formation_energy_eV_per_atom": -0.762, "density_g_per_cm3": 8.12, "volume_Å3_per_atom": 16.32, "volume_above_vegards_law_percent": -0.3}, "structure": {"cell": {"a": 6.791, "c": 3.538}, "sites": [[{"Nb": 0.75, "Hf": 0.25}, "2a", 0, 0, 0], [{"Nb": 0.75, "Hf": 0.25}, "4h", 0.1723, 0.6723, 0.5], ["Si", "4g", 0.3742, 0.8742, 0]], "relaxed_in": "r²SCAN", "starting_structure": "one between the relaxed Nb3Si2 and Hf3Si2, both begun in the structure of Nb3Si2, which is a calculated one from the Materials Project"}, "ground_state": {"method": "r²SCAN", "program": "dft", "energy_above_hull_meV_per_atom": 39}, "notes_on_the_results": {"notes": ["Among measured and predicted phases the hull is of Nb5Si3 (I4/mcm), Hf2Nb3Si4 (P2_1/c) and Hf2NbSi2 (P4/mbm), and lies 62 meV per atom below the end members in this structure, from which the mixing energy is taken.", "The mixing energy takes the end members on the cell's own k-points, and would be −22.7 meV per atom with them on their usual meshes. In our tests on small cells of metals, the k-points left errors of up to 4 meV per atom in the mixing energy.", "The structure is the supercell's average, in Nb3Si2's symmetry, and the atoms lie up to 0.06 Å from its sites. A learned potential took the relaxation's first steps, and DFT finished it."]}, "run_times": {"this_property": ["r²SCAN single point, 9 runs: from 6 s (10 atoms, 192 k-points, light settings) to 21 s (20 atoms, 96 k-points, spin-polarised, light settings) on 4 vCPUs (AMD EPYC), summing to 1.9 min.", "r²SCAN single point, 2 runs (20 atoms, 96 k-points, spin-polarised, light settings): 9 to 11 s each on 16 vCPUs (AMD EPYC).", "r²SCAN relaxation (10 atoms, 224 k-points, 6 steps): 16 s on 4 vCPUs (AMD EPYC).", "r²SCAN single point with band energies (10 atoms, 256 k-points, bands at 158 k-points): 9 s on 16 vCPUs (AMD EPYC).", "The learned potential PET-MAD, first guess at the structure, which DFT may not use (10 atoms): 9 s on 4 vCPUs (AMD EPYC).", "r²SCAN single point, 10 runs: from 7 s (10 atoms, 192 k-points, light settings) to 27 s (20 atoms, 96 k-points, spin-polarised, light settings) on 4 vCPUs (AMD EPYC), summing to 2.5 min.", "r²SCAN single point, 6 runs: from 12 s (10 atoms, 180 k-points, spin-polarised, light settings) to 4.0 min (60 atoms, 120 k-points) on 16 vCPUs (AMD EPYC), summing to 5.9 min.", "r²SCAN relaxation, 3 runs: from 14 s (10 atoms, 216 k-points, spin-polarised, 5 steps) to 2.6 min (60 atoms, 48 k-points, 4 steps) on 16 vCPUs (AMD EPYC), summing to 3.1 min.", "r²SCAN single point with band energies (10 atoms, 252 k-points, bands at 138 k-points): 9 s on 16 vCPUs (AMD EPYC).", "The learned potential PET-MAD, relaxations of the shaken end members, with the choice of their supercell (60 atoms): 23 s on 4 vCPUs (Intel Xeon).", "icet and the learned potential PET-MAD, search for a special quasirandom structure, and its relaxation to start DFT from (60 atoms): 34 s on 4 vCPUs (Intel Xeon).", "Together these used 3.0 vCPU-hours.", "Its runs, timed or not, include those on its pure end members."]}}